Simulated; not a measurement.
{"formula": "TaPdTe5", "space_group": "Cmcm", "property": "band gap", "method": {"name": "HSE06, without phonons or spin–orbit coupling, but for the values that name the coupling", "program": "dft", "known_error": "In our tests HSE06 closed several narrow gaps, of up to 0.3 eV, and an optical one of 0.75 eV. A zero can also be false where the real crystal has a lower symmetry."}, "notes": ["The calculation keeps the crystal's symmetry, so it could miss a gap that needs orbitals or charges to order, or atoms to pair."], "structure": {"cell": {"a": 3.718, "b": 13.598, "c": 15.562}, "sites": [["Pd", "4a", 0, 0, 0], ["Ta", "4c", 0, 0.4877, 0.25], ["Te", "4c", 0, 0.8308, 0.25], ["Te", "8f", 0, 0.0985, 0.15], ["Te", "8f", 0, 0.3905, 0.0815]], "relaxed_in": "r²SCAN+rVV10", "starting_structure": "a guess, made by putting other elements into another crystal's structure, and relaxing or resizing it with learned potentials"}, "values": {"band_gap_eV": 0.0, "band_gap_with_spin_orbit_eV": 0.0}, "measured": ["Measured: band gap 0 eV (layered orthorhombic, metallic, no gap)."], "ground_state": {"method": "r²SCAN+rVV10", "program": "dft", "energy_above_hull_meV_per_atom": 0, "band_gap_eV": 0.0, "band_gap_with_spin_orbit_eV": 0.0, "magnetic_order": "none"}, "notes_on_the_results": {"notes": ["When HSE06 is made self-consistent with spin–orbit coupling, there is still no gap."]}, "run_times": {"this_property": ["HSE06 single point with band energies (14 atoms, 40 k-points, bands at 9 k-points): 41 s on 32 vCPUs (AMD EPYC).", "HSE06 single point (14 atoms, 40 k-points): 29 s on 32 vCPUs (AMD EPYC).", "r²SCAN+SOC single point with band energies (14 atoms, 80 k-points, with a search for the band edges over many further k-points): 26 s on 16 vCPUs (AMD EPYC).", "HSE06+SOC single point with band energies (14 atoms, 40 k-points, bands at 2 k-points): 8.5 min on 16 vCPUs (AMD EPYC).", "r²SCAN single point (14 atoms, 24 k-points): 13 s on 4 vCPUs (Intel Xeon).", "r²SCAN single point (14 atoms, 324 k-points): 15 s on 16 vCPUs (AMD EPYC).", "r²SCAN single point with band energies (14 atoms, 225 k-points, bands at 130 k-points): 22 s on 16 vCPUs (AMD EPYC).", "Together these used 3.2 vCPU-hours."]}}